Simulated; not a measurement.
{"formula": "YPd5Si", "space_group": "P4/mmm", "property": "optical response and colour of a metal", "method": {"name": "r²SCAN", "program": "dft", "known_error": "In our tests on 21 metals, its reflectance near 633 nm missed the measured one by 4 percentage points in the median, but by 19 to 28 in copper, TiN and AuAl₂, and in an earlier test by 38 in VN."}, "notes": ["The spectrum is that of independent particles, without local fields or spin–orbit coupling. The free electrons' damping isn't calculated, but taken as 0.1 eV. The transitions between bands are smeared by 0.1 eV, and their lifetimes, which would smooth peaks and dips, are left out.", "A reflectance is a flat surface's at normal incidence, and the colour is that of its mirror reflection in daylight. They and ε are means over polarisations. The film is free-standing and has that mean ε, and the sunlight is AM1.5G. The sphere is far smaller than the wavelength, and a value for a range is a mean over photon energy.", "The lowest plasmon is taken as the first energy at which ε₁ rises through zero with an ε₂ under 2, or under 5 if that zero is sharp."], "structure": {"cell": {"a": 4.009, "c": 7.101}, "sites": [["Y", "1a", 0, 0, 0], ["Pd", "1c", 0.5, 0.5, 0], ["Pd", "4i", 0, 0.5, 0.3016], ["Si", "1d", 0.5, 0.5, 0.5]], "relaxed_in": "r²SCAN", "starting_structure": "a calculated one from the Alexandria database"}, "values": {"unscreened_plasma_energy_of_free_electrons_eV": 3.88, "least_unscreened_plasma_energy_over_polarisations_eV": 3.45, "polarisation_of_plasmon_and_onset": "across c", "lowest_plasmon_eV": null, "interband_onset_eV": 0.45, "reflectance_percent": {"450 nm": 56, "550 nm": 57, "633 nm": 53, "650 nm": 53}, "permittivity_at_633_nm": {"ε1": 9.1, "ε2": 25}, "interband_ε2": {"0.5 eV": 1.1, "0.75 eV": 5.4, "1 eV": 12, "1.25 eV": 25, "1.5 eV": 28, "2 eV": 25, "3 eV": 14, "5 eV": 8.3}, "colour_CIELAB": {"L*": 80, "a*": -3, "b*": 1, "C*": 3}, "sunlight_absorbed_by_an_opaque_piece_percent": 47, "daylight_through_a_10_nm_film_percent": 17, "width_of_hyperbolic_range_eV": 0.0, "absorption_of_a_small_sphere_in_water_um2_per_um3": {"400 to 700 nm": 13, "700 to 1350 nm": 3.4}, "mean_interband_ε2_from_800_to_2500_nm": 15}, "ground_state": {"method": "r²SCAN", "program": "dft", "energy_above_hull_meV_per_atom": 0, "magnetic_order": "none"}, "notes_on_the_results": {"notes": ["The free electrons' plasma energy is 3.88 eV (4.1 across c and 3.5 along c). The plasmon is given for light polarised across c, where the crystal conducts best. That polarisation's ε₁ first rises through zero at 0.70 eV, but with an ε₂ of 11 that is too damped to count as a plasmon. That polarisation has no plasmon up to 24 eV.", "Up to 8 eV, the mean ε₂ of the transitions between bands has a local peak of 29 at 1.5 eV. For light polarised across c, the ε₂ of the transitions between bands first reaches 1 at 0.45 eV.", "At 633 nm, depending on the polarisation, it reflects 55% across c and 49% along c, a contrast of 6 points.", "The absorption of a small sphere of it in water has no strong, clear peak between 0.5 and 5 eV, but rises to 58 μm² per μm³ by 5 eV. The sphere's plasmon needs ε₁ near −3.5 and a small ε₂.", "From 3.62 eV to 4.52 eV, ε₁ is negative for one polarisation and positive for another, and that is the widest of several such stretches. But to count as hyperbolic it has to be larger in size than ε₂ in both, and no such range is 0.05 eV wide. Within that stretch it comes nearest at 4.28 eV, where ε is 1.7 + 9.5i across c and −2.9 + 9.8i along c."]}, "run_times": {"this_property": ["r²SCAN single point with independent-particle optics (7 atoms, 512 k-points, 65 empty bands): 8.0 min on 4 vCPUs (AMD EPYC)."]}}